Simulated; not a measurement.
{"formula": "YMgNi", "space_group": "P-62m", "property": "electric field gradients and quadrupole couplings", "method": {"name": "r²SCAN", "program": "our DFT code", "known_error": "In our tests on 74 crystals, 83 quadrupole couplings of various elements lay typically 10% from the measured ones, and within 25% four times in five, though small ones can be far off."}, "notes": ["The gradients are for atoms at rest. Vzz is the tensor's principal value of largest size. A coupling is the size of eQVzz/h, for the isotope's tabulated quadrupole moment Q (Stone, IAEA, INDC(NDS)-0833, 2021). A site's number counts its element's sites in the structure's order."], "caution": "Some of these results are doubtful; see the notes after them.", "structure": {"cell": {"a": 7.287, "c": 3.922}, "sites": [["Y", "3f", 0.4131, 0, 0], ["Mg", "3g", 0.7587, 0, 0.5], ["Ni", "1a", 0, 0, 0], ["Ni", "2d", "1/3", "2/3", 0.5]], "relaxed_in": "r²SCAN", "starting_structure": "a calculated one from the Alexandria database"}, "values": {"sites": {"Y": {"Vzz_1e21_V_per_m2": 1.62, "asymmetry": 0.2}, "Mg": {"Vzz_1e21_V_per_m2": 0.49, "asymmetry": 0.81, "Vzz_axis": "at right angles to c", "isotope": "25Mg", "quadrupole_coupling_size_MHz": 2.35, "highest_NQR_line_MHz": 0.641}, "Ni1": {"Vzz_1e21_V_per_m2": 1.11, "asymmetry": 0.0, "isotope": "61Ni", "quadrupole_coupling_size_MHz": 4.36, "highest_NQR_line_MHz": 2.18}, "Ni2": {"Vzz_1e21_V_per_m2": 3.19, "asymmetry": 0.0, "isotope": "61Ni", "quadrupole_coupling_size_MHz": 12.5, "highest_NQR_line_MHz": 6.24}}}, "ground_state": {"method": "r²SCAN", "program": "our DFT code", "energy_above_hull_meV_per_atom": 33, "magnetic_order": "none"}, "notes_on_the_results": {"notes": ["The gradient at Ni1 and Ni2 is less sure than the known error says. In our repeats of gradients over 0.3 × 10²¹ V/m² that passed our other checks, our DFT code's and VASP's sizes differed by over a quarter at 17 of 48 sites of Ni and 12 of 44 of Ir, against 4% of all others.", "At Y, Ni1 and Ni2, a coarser mesh of k-points may change the gradient by up to a quarter, or by 0.04 × 10²¹ V/m² where it is small.", "Where the asymmetry is near 1, Vzz's sign and axis say little.", "The remaining notes are on the crystal's structure and ground state.", "The crystal lies 33 meV per atom above another structure of this formula, one built by analogy in space group Cmcm."]}, "run_times": {"this_property": ["Our DFT code, r²SCAN single point with electric field gradients (9 atoms, 2,541 k-points): 11 s on 16 vCPUs (AMD EPYC).", "Our DFT code, r²SCAN single point with electric field gradients (9 atoms, 1,296 k-points): 58 s on 4 vCPUs (Intel Xeon).", "Together these used 6.8 vCPU-minutes."]}}